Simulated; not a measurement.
{"formula": "Ni9Sn2Ge", "space_group": "P4/mmm", "property": "plasma frequency and Fermi velocity", "method": {"name": "r²SCAN", "program": "The DFT code and BoltzTraP2 26.3.1", "known_error": "In our tests on 28 metals, its plasma frequencies missed the measured ones by 13% in the median and were mostly too high, most of all in the magnets Fe and FeSn, at 1.7 and 2.6 times the measured."}, "notes": ["BoltzTraP2 interpolated the bands from 355 irreducible k-points. The sums over the Fermi surface are at 300 K, without spin–orbit coupling. The plasma frequency is Drude's, unscreened. All electrons are taken to have one mean free path λ, which isn't calculated. Correlations that make electrons heavier are left out.", "These are the figures of the magnetic order that is given, and can change much with that order."], "caution": "The crystal's structure or ground state is in some doubt; see the notes after the results.", "values": {"plasma_frequency_eV": 1.79, "rms_fermi_velocity_1e5_m_per_s": 1.74, "resistivity_times_mean_free_path_1e-16_ohm_m2": 33.2, "lowest_plasma_frequency_eV": 1.56, "highest_plasma_frequency_eV": 1.9, "resistivity_times_mean_free_path_along_best_axis_1e-16_ohm_m2": 30.3, "resistivity_times_mean_free_path_along_worst_axis_1e-16_ohm_m2": 40.9, "spin_polarisation_of_current_percent": 14}, "structure": {"cell": {"a": 3.646, "c": 10.867}, "sites": [["Ni", "1a", 0, 0, 0], ["Ni", "2e", 0, 0.5, 0.5], ["Ni", "2g", 0, 0, 0.328], ["Ni", "4i", 0, 0.5, 0.1549], ["Sn", "2h", 0.5, 0.5, 0.3286], ["Ge", "1c", 0.5, 0.5, 0]], "relaxed_in": "r²SCAN", "starting_structure": "a calculated one from the Alexandria database"}, "ground_state": {"method": "r²SCAN", "program": "dft", "energy_above_hull_meV_per_atom": 9, "magnetic_order": "ferromagnetic", "kind_of_order_is_decided_in_this_method": false}, "notes_on_the_results": {"notes": ["The plasma frequency is 1.90 eV in the ab plane and 1.56 along c, with a root mean square of 1.79.", "The resistivity times λ is 30.3 × 10⁻¹⁶ Ω m² in the ab plane and 40.9 along c, with a harmonic mean of 33.2.", "The mean plasma frequency is 1.35 eV for the majority spin and 1.18 eV for the minority spin, which add in squares. In these sums the two spins have 0.09 and 0.39 states per eV and atom, with root-mean-square velocities of 3.03 and 1.27 × 10⁵ m/s. With one relaxation time, the current's spin polarisation is 14%, in favour of the majority spin.", "The remaining notes are on the crystal's structure and ground state.", "The magnetic order is undecided, since the lowest states are too close to rank with confidence. DFT often gives a metal weak moments that the real one lacks, so this one's may not be real."]}, "run_times": {"this_property": ["r²SCAN single point with band energies, 5 runs (12 atoms, 784 k-points, spin-polarised): from 26 s (bands at 60 k-points) to 55 s (bands at 320 k-points) on 16 vCPUs (AMD EPYC), summing to 3.4 min.", "BoltzTraP2, band interpolation and Boltzmann transport, 3 runs (12 atoms, 22 bands): from 7 s (60 irreducible k-points) to 7 s (355 irreducible k-points) on 4 vCPUs (AMD EPYC), summing to 21 s.", "Together these used 55 vCPU-minutes."]}}